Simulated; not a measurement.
{"formula": "RbKCoBr4", "space_group": "P2_1/m", "property": "altermagnetism and spin splitting", "method": {"name": "r²SCAN+U+rVV10 (U = 2.3 eV on Co)", "program": "dft", "known_error": "Its classing of a given order agreed with a second analysis for all 137 antiferromagnets in our tests, so it is as sure as the calculated order and structure."}, "notes": ["These values belong to the calculated collinear order, which may well not be the real one, and another order would have others.", "In the calculated order, spins are opposed in half of the Co–Co pairs at 5.90 Å and in half at 6.53 Å. The real crystal's pattern can be another.", "The remaining notes are on the crystal's structure and ground state.", "In our tests on five chlorides and bromides, the gap in r²SCAN with a U was up to 1.5 eV too narrow.", "r²SCAN+U+rVV10 can choose the wrong magnetic order, or give one to a crystal that really has none."], "values": {"is_altermagnet": false, "largest_spin_moment_within_a_sphere_μB": 2.59}, "structure": {"cell": {"a": 7.106, "b": 7.361, "c": 9.428, "beta": 109.46}, "sites": [["Rb", "2e", 0.2154, 0.25, 0.4228], ["K", "2e", 0.288, 0.25, 0.9548], ["Co", "2e", 0.7078, 0.25, 0.797], ["Br", "2e", 0.891, 0.25, 0.0634], ["Br", "2e", 0.9127, 0.25, 0.6387], ["Br", "4f", 0.5161, 0.4943, 0.2601]], "relaxed_in": "r²SCAN+U+rVV10 (U = 2.3 eV on Co)", "starting_structure": "a calculated one from the Alexandria database"}, "ground_state": {"method": "r²SCAN+U+rVV10", "program": "dft", "energy_above_hull_meV_per_atom": 0, "magnetic_order": "antiferromagnetic"}, "notes_on_the_results": {"notes": ["It isn't an altermagnet, since a translation takes one spin's atoms to the other's, which makes the two spins' bands the same at every k-point. None of the orders that were searched is one."]}}